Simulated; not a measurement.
{"formula": "Rb2SnBr6", "space_group": "Fm-3m", "property": "the band gap in LAK, TASK, mTASK or HLE17, semilocal stand-ins for a hybrid", "method": {"name": "a meta-GGA made for gaps, starting from the crystal as relaxed in r²SCAN+rVV10", "program": "VASP 6.6.1", "settings": {"functional": "HLE17"}, "run_in": "HLE17", "in_general": "Each meta-GGA is self-consistent on the ground state's structure and magnetic order, without spin–orbit coupling. Against measured gaps, our mean signed errors for s–p semiconductors and for insulators over 4.5 eV were: TASK +0.1 and −0.5 eV, mTASK +0.4 and +0.5, LAK −0.2 and −2.4, HLE17 −0.3 and −1.7, and r²SCAN −0.6 and −2.5. All were low for oxides with empty d shells, and TASK averaged −0.7 in oxides and fluorides. VASP gives the levels, and our own scripts find the band edges. Any check in GPAW calls Libxc through a wrapper of our own for LAK and HLE17, and makes some of its PAW files afresh.", "caveats": ["HLE17's authors scaled its exchange and correlation empirically, partly to match semiconductors' measured band gaps, and this crystal may have been among those used."]}, "structure": {"cell": {"a": 10.588}, "sites": [["Rb", "8c", 0.25, 0.25, 0.25], ["Sn", "4a", 0, 0, 0], ["Br", "24e", 0.2468, 0, 0]], "relaxed_in": "r²SCAN+rVV10", "starting_structure": "a calculated one from the Materials Project"}, "values": {"band_gap_in_HLE17_in_eV": 1.58, "excess_of_the_least_direct_gap_over_the_band_gap_in_HLE17_in_eV": 0}, "notes_on_the_results": {"notes": ["Band gap in HLE17, by VASP, on the structure that r²SCAN+rVV10 gave: 1.58 eV, direct, at Γ.", "Band gap in r²SCAN+rVV10 itself, by our DFT code in the ground state: 1.55 eV, direct, at Γ."]}, "run_times": {"this_calculation": ["VASP, HLE17 ground state and band-edge search (9 atoms, 3×3×3 k-mesh): 2.6 min on 16 vCPUs (AMD EPYC)."]}}